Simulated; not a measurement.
{"step": "CH3Br* → CH3* + Br*", "face": "Al₃Ti(110)", "about": "Part of a network of reactions for the thermal atomic layer deposition of Al3Ti on itself. The slab was cut from the crystal at rev-vdW-DF2's lattice (a = 3.833, c = 8.610 Å), and is 8.1 Å thick, with its lowest 57% of atoms held and Al outermost. In rev-vdW-DF2 it had the lowest surface energy of 23 endings of 9 low-index faces that aren't polar, each in its smallest cell, at chemical potentials midway between those of the film's equilibria with its two neighbouring solids. In rev-vdW-DF2's tests of this slab with Cl, CO and an adatom, a finer k-mesh than the energies' moved an energy of adsorption by up to 0.03 eV (1.9%), a wider cell (where the site was the same) by 0.007 eV (0.5%), and more held layers by 0.07 eV (4.5%), where the percentages are of those energies' mean size.", "method": "Plane-wave PAW DFT in our DFT code. rev-vdW-DF2 made the structures and vibrations, from starts that learned potentials proposed, and r²SCAN+rVV10, optB88-vdW and RPBE are single points on those structures. optB88-vdW is close kin to rev-vdW-DF2, so their agreement shows little, and RPBE has no dispersion, so it binds large fragments too weakly. A star marks what is adsorbed. Each fragment is alone in its cell on a clean face, where a film that grows is crowded and rough. Energies are electronic, with no zero-point energy unless they say so. The slab is Al66Ti18, with its lowest 48 atoms held, in a cell of 1.40 nm² by 25 Å, with a dipole correction. Its k-mesh is 2×2 shifted for structures and 3×3 shifted for energies, which are extrapolated from a Gaussian smearing of 0.2 eV. Each energy had a search for lower electronic states. rev-vdW-DF2's also tested for a magnet, and the other methods have spin only where it found one. Wavenumbers are with the slab held still, so by the reduced mass the stretch of a bond to one of its atoms is too low, by up to about half where that atom is much the lighter. Reactants and products are each at their lowest found, and apart, from runs that aren't among those timed here. Free molecules and solids were relaxed in rev-vdW-DF2 too, in cells and meshes of their own, and each method has one cutoff for them and the slab. Atoms count as bonded within 1.22 times the sum of their covalent radii plus 0.1 Å, and hollows of different stacking aren't told apart.", "search": "The learned potential PET-MAD began 18 scans and 40 guesses with the bonds half made, and refined the lowest, which it also tried at 24 other places. Another learned potential climbed from 32 copies of the lowest tops. DFT tried 3 of the lowest paths, and a lower one may exist. Moves between sites and conformers are taken to be faster than the step. One calculator jumped between all these structures, which is the likely cause of any warning on its trajectory's energy.", "known_errors": ["Against 15 barriers of small molecules on Ru, Rh, Ir and NiAl, derived from measurements (three are those of functionals that match molecular beams, one of them RPBE), the mean absolute error was 0.41 eV (46% of the mean size) in rev-vdW-DF2, 0.50 (55%) in r²SCAN+rVV10, 0.35 (39%) in optB88-vdW and 0.16 (18%) in RPBE. On average rev-vdW-DF2 put the 7 from the gas 0.56 eV (77%) too low, the 5 splittings on the surface 0.29 eV (31%) too low and the 3 recombinations 0.28 eV (22%) too high. In rev-vdW-DF2, 29 differences between them of over 0.2 eV (0.87 on average) were 58% off, and 86% had the right sign. So rev-vdW-DF2 missed our pass mark (0.2 eV and 25%, with differences under 50% off and 85% right in sign). RPBE met it. Trends between faces are barely tested. No measured case had a halogen, a precursor or a large ligand, or was on Mo or a silicide.", "A random 162 steps were searched again on PET-MAD alone, about three times as hard and from another seed. In rev-vdW-DF2 its top was over 0.1 eV lower (about 14% of a typical barrier) in 24, and that much higher in 11. Only 10 of the lower ones were converged saddles that lead to the products, and those were at most 0.5 eV lower.", "As a test of the program alone, VASP made r²SCAN+rVV10 single points on the same structures for 1099 steps of smaller fragments without spin. Its barriers differed from our DFT code's by a mean 0.004 eV (0.6% of their mean size), and by at most 0.03."], "outcome": "The top is a saddle that was converged on DFT's forces, with a negative curvature along its mode. DFT relaxations from its two sides gave the structures before and after it. Those could stop at 0.05 eV/Å, so either may be a shelf and no true minimum.", "top_above_the_reactants_eV": {"rev-vdW-DF2": 0.6, "r²SCAN+rVV10": 0.7, "optB88-vdW": 0.57, "RPBE": 0.76, "range": "0.19 eV, 29% of their mean size (0.13 eV without RPBE)"}, "top_above_the_free_molecule_eV": {"rev-vdW-DF2": 0.23, "r²SCAN+rVV10": 0.32, "optB88-vdW": 0.17, "RPBE": 0.78, "range": "0.61 eV, 163% of their mean size (0.15 eV without RPBE)", "signs": "agree"}, "reaction_energy_eV": {"rev-vdW-DF2": -1.4, "r²SCAN+rVV10": -1.47, "optB88-vdW": -1.47, "RPBE": -1.34, "range": "0.13 eV, 9% of their mean size (0.07 eV without RPBE)", "signs": "agree"}, "rates": {"about": "By transition-state theory, at kT/h over the highest in free energy of the top and the two sides, with no tunnelling, diffusion or count of equivalent paths. Where two fragments meet, a constant is per site, and is to be multiplied by both coverages. The adsorbate's atoms vibrate harmonically on a rigid slab, with imaginary modes and those under 50 cm⁻¹ raised to that, which understates the entropy of what is loosely bound.", "°C": [200, 300, 400], "forward": {"rev-vdW-DF2_zero_point_change_to_the_top_eV": -0.07, "rev-vdW-DF2_prefactor_over_the_top_at_300_°C_per_s": "1.7e+12", "log10_rate_constant_per_s": {"rev-vdW-DF2": [6.5, 7.5, 8.3], "r²SCAN+rVV10": [5.4, 6.7, 7.5], "optB88-vdW": [6.8, 7.8, 8.5], "RPBE": [4.7, 6.1, 7.0], "range": [2.1, 1.7, 1.5], "range_without_RPBE": [1.4, 1.1, 1.0]}}, "backward": {"rev-vdW-DF2_zero_point_change_to_the_top_eV": 0.0, "rev-vdW-DF2_prefactor_over_the_top_at_300_°C_per_s": "2.6e+12", "log10_rate_constant_per_s": {"rev-vdW-DF2": [-8.9, -5.2, -2.5], "r²SCAN+rVV10": [-10.7, -6.7, -3.8], "optB88-vdW": [-9.3, -5.5, -2.8], "RPBE": [-9.9, -6.0, -3.3], "range": [1.8, 1.5, 1.3], "range_without_RPBE": [1.8, 1.5, 1.3]}}, "from_the_gas": {"about": "Of an ideal gas that is trapped at every collision, and then either leaves or takes this step, on 15 sites a nm².", "collisions_per_site_and_s_at_10_Pa": [8300.0, 7500.0, 6900.0], "log10_chance_per_collision": {"rev-vdW-DF2": [-4.8, -4.2, -3.8], "r²SCAN+rVV10": [-5.7, -5.0, -4.5], "optB88-vdW": [-4.1, -3.7, -3.3], "RPBE": [-10.6, -9.1, -7.9], "range": [6.5, 5.4, 4.6], "range_without_RPBE": [1.6, 1.3, 1.2]}}}, "in_rev-vdW-DF2": {"apart": {"CH3Br*": "Br to 1 Al", "Br*": "Br to 2 Al", "CH3*": "C to 1 Al"}, "along_the_path": {"before": {"eV_against_the_top_on_the_structures_mesh": -0.57, "parting_C1–Br5_Å": 1.97, "bonded": "Br to 1 Al"}, "top": {"eV_against_the_top_on_the_structures_mesh": 0.0, "parting_C1–Br5_Å": 2.44, "bonded": "Br to 1 Al"}, "after": {"eV_against_the_top_on_the_structures_mesh": -2.05, "parting_C1–Br5_Å": 4.34, "bonded": "C to 1 Al; Br to 2 Al"}}, "at_the_top": {"bonds_to_the_slab_Å": {"Br5–Al(s)": [2.56]}, "own_bonds_Å": {"C1–H2": 1.08, "C1–H3": 1.08, "C1–H4": 1.09}, "bader_charge_e": -0.47, "bader_charges_e": {"C1": -0.14, "H2": 0.05, "H3": 0.06, "H4": 0.07, "Br5": -0.51}, "work_function_eV": {"clean": 4.3, "with_it": 4.32}, "largest_move_of_a_slab_atom_Å": 0.15, "wavenumbers_cm-1": "337i 28 50 64 104 146 199 656 770 840 1332 1358 2998 3175 3215", "structure_Å": "C1 0.00 0.00 2.34; H2 -0.98 0.06 1.88; H3 0.87 -0.25 1.74; H4 0.15 0.49 3.31; Br5 -0.36 -2.39 2.69; Al(s) -0.25 -2.54 0.14"}}, "notes": ["No barrier was sought between the gas and its adsorbed state."], "run_times": ["a search for a fragment's poses with the learned potential PET-MAD (89 atoms): 159 s on 16 vCPUs (AMD EPYC).", "a search for a step's saddles with the learned potential PET-MAD (89 atoms): 1,247 s on 16 vCPUs (AMD EPYC).", "rev-vdW-DF2 search for a saddle and its ends in our DFT code, with the learned potential PET-MAD choosing the steps, 2 runs (89 atoms): 106 to 624 s each on 16 vCPUs (AMD EPYC).", "rev-vdW-DF2 relaxation of a slab in our DFT code (84 atoms): 22 s on 16 vCPUs (AMD EPYC).", "rev-vdW-DF2 single point on a slab in our DFT code, with a search for lower electronic states, 3 runs (84 to 89 atoms): 16 to 294 s each on 16 vCPUs (AMD EPYC, Intel Xeon).", "r²SCAN+rVV10 single point on a slab in our DFT code, with a search for lower electronic states, 2 runs (84 to 89 atoms): 87 to 99 s each on 16 vCPUs (AMD EPYC).", "optB88-vdW single point on a slab in our DFT code, with a search for lower electronic states, 2 runs (84 to 89 atoms): 23 to 36 s each on 16 vCPUs (AMD EPYC).", "RPBE single point on a slab in our DFT code, with a search for lower electronic states, 2 runs (84 to 89 atoms): 21 to 37 s each on 16 vCPUs (AMD EPYC).", "searches for saddles and their ends with a learned potential, and not DFT (89 atoms): 36 s on one shared H100.", "rev-vdW-DF2 force constants of an adsorbate by finite differences in our DFT code (89 atoms): 661 s on 16 vCPUs (Intel Xeon)."]}